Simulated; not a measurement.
{"formula": "NdCuSb2", "space_group": "P4/nmm", "property": "relaxed structure and formation energy", "method": {"name": "r²SCAN", "program": "our DFT code", "known_error": "On compounds of trivalent lanthanides with 4f in the core in our tests, it missed measured volumes by 1.5% and five formation enthalpies by 0.1 eV per atom on average. Its competing phases and elements may have used one too. Put on one zero, their energies agreed within 0.13 meV per atom in nine of ten, but about one magnetic run in fifty ended in another state."}, "notes": ["A learned potential took the relaxation's first steps, and DFT finished it. No distortion of lower symmetry was looked for, except any that an order of spins or orbitals brings, so the crystal may be unstable against one.", "The values with spin–orbit coupling rest on a further run, with no atom moved. All the others leave it out. The coupling's change in the states at the Fermi level is from a coarse mesh of k-points, which in our tests left it up to 0.06 per eV per atom off.", "The hull is built from a list of measured and predicted phases of these elements, in the same method. Most of those were relaxed by a learned potential and then loosely by DFT, which in a few left the potential's cell as it was.", "The states at the Fermi level are averaged over about 0.1 eV.", "A label such as Sb1 counts that element's sites, in the structure's order.", "The formation energy is relative to double hcp Nd, fcc Cu and rhombohedral Sb.", "Our list of phases has no other structure of this formula, so none was compared.", "Nd is calculated as trivalent, with its 4f electrons held in the core, so their moment and levels are left out. Its PAW file is pslibrary's, regenerated with an added f projector that was set by agreement with VASP.", "Holding 4f in the core leaves false steps in formation energy from one lanthanide to the next. The energy above the hull mostly cancels these steps. A frozen 4f shell overstates the lanthanides' contraction. In our r²SCAN tests against measured cells, insulators' volumes were typically 2% too large with Pr or Nd and 1 to 2% too small with Dy to Tm, against 0.5% too large with Y, La or Lu.", "Its values with spin–orbit coupling are our DFT code's without it, plus the changes that VASP finds in r²SCAN, since our DFT code can't add it with our PAW files that hold 4f electrons in the core."], "values": {"formation_energy_eV_per_atom": -0.773, "energy_above_hull_meV_per_atom": 0, "band_gap_eV": 0.0, "states_at_fermi_level_per_eV_per_atom": 0.32, "unenhanced_sommerfeld_coefficient_mJ_per_K2_per_mol_of_atoms": 0.75, "density_g_per_cm3": 7.78, "volume_Å3_per_atom": 24.1, "magnetic_order_without_4f_moments": "none", "formation_energy_with_spin_orbit_eV_per_atom": -0.771, "band_gap_with_spin_orbit_eV": 0.0, "states_at_fermi_level_with_spin_orbit_per_eV_per_atom": 0.32, "dimensions_of_bonding": 3, "is_polar": false, "nearest_neighbours_Å": {"Cu–Sb": 2.65, "Sb–Sb": 3.05, "Nd–Sb": 3.24}, "neighbours": {"Nd": "8 Sb (4 at 3.24 and 4 at 3.34 Å) and 4 Cu at 3.39 Å [distorted cuboctahedron]", "Cu": "4 Sb at 2.65 Å, 4 Cu at 3.05 Å and 4 Nd at 3.39 Å", "Sb1": "4 Sb at 3.05 Å and 4 Nd at 3.34 Å", "Sb2": "4 Cu at 2.65 Å and 4 Nd at 3.24 Å"}, "lowest_mixture_of_other_formulas": [{"formula": "Nd4Cu3Sb8", "space_group": "I-42m", "share_of_atoms": 0.938, "formation_energy_eV_per_atom": -0.817, "structure_is_by_analogy": true}, {"formula": "Cu", "share_of_atoms": 0.062}], "energy_above_that_mixture_meV_per_atom": -8}, "measured": ["Measured: volume 23.15 Å³/atom (diffraction)."], "structure": {"origin_choice": 2, "cell": {"a": 4.319, "c": 10.333}, "sites": [["Nd", "2c", 0.25, 0.25, 0.2528], ["Cu", "2a", 0.75, 0.25, 0], ["Sb", "2b", 0.75, 0.25, 0.5], ["Sb", "2c", 0.25, 0.25, 0.851]], "relaxed_in": "r²SCAN", "before_relaxation": {"source": "a calculated one from the Materials Project", "space_group": "P4/nmm", "origin_choice": 2, "cell": {"a": 4.352, "c": 10.192}, "sites": [["Nd", "2c", 0.25, 0.25, 0.2516], ["Cu", "2a", 0.75, 0.25, 0], ["Sb", "2b", 0.75, 0.25, 0.5], ["Sb", "2c", 0.25, 0.25, 0.8518]]}}, "notes_on_the_results": {"notes": ["The relaxed crystal is itself among the listed phases, one from the Materials Project, and the Materials Project or the COD lists a sample in its space group.", "No lower state came from starting with parallel spins."]}, "run_times": {"relaxation_and_ground_state": ["The learned potential PET-OMat, first guess at the structure, which DFT may not use (8 atoms): 10 s on 4 vCPUs (Intel Xeon).", "Our DFT code, r²SCAN single point, 5 runs (8 atoms): from 10 s (192 k-points, light settings) to 17 s (432 k-points) on 4 vCPUs (AMD EPYC), summing to 64 s.", "Our DFT code, r²SCAN relaxation (8 atoms, 196 k-points, 5 steps): 15 s on 4 vCPUs (AMD EPYC).", "Our DFT code, r²SCAN single point with band energies (8 atoms, 256 k-points, bands at 115 k-points): 22 s on 4 vCPUs (AMD EPYC)."]}}